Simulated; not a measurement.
{"formula": "NiAs2O6", "space_group": "P-31m", "property": "electronic permittivity and Born charges", "method": {"name": "HSE06 perturbation theory, with the ions held, on the structure from r²SCAN+U (U = 2.4 eV on Ni), in its magnetic order", "program": "dft", "known_error": "In our tests of HSE06 on 15 magnetic insulators, beside four in which it gave no value or didn't finish, the electronic permittivity was typically 6% from the measured one, and no crystal's mean error was much over 10%, except in two compounds of Eu, whose values were 20 and 51% too high."}, "notes": ["The indices and the reflectance, at normal incidence, hold well below the gap and above the vibrations, and the polarisability is by Clausius and Mossotti's relation. A single permittivity is a mean over directions, and the single index and the reflectance follow from the mean electronic permittivity. The principal indices are listed lowest first, and the birefringence is their spread.", "Tensors have x along a and y in the plane of a and b, and a Born tensor is that of the atom at its site's listed position, with a row for each direction of the field.", "The structure's stability wasn't tested in HSE06.", "The remaining notes are on the crystal's structure and ground state.", "In our tests on oxides of divalent Mn or Ni, the gap in r²SCAN with a U was mostly too narrow, by up to 1.8 eV.", "r²SCAN+U can choose the wrong magnetic order, or give one to a crystal that really has none."], "caution": "Some of these results are doubtful; see the notes after them.", "structure": {"cell": {"a": 4.774, "c": 4.449}, "sites": [["Ni", "1a", 0, 0, 0], ["As", "2d", "1/3", "2/3", 0.5], ["O", "6k", 0.3621, 0, 0.2737]], "relaxed_in": "r²SCAN+U (U = 2.4 eV on Ni)", "starting_structure": "a calculated one from the Materials Project"}, "values": {"electronic_permittivity": 3.84, "refractive_index": 1.96, "principal_refractive_indices": [1.864, 2.004, 2.004], "birefringence": 0.141, "reflectance_below_the_gap": 0.105, "electronic_polarisability_Å3_per_formula_unit": 10.2, "electronic_permittivity_tensor": [[4.02, 0, 0], [0, 4.02, 0], [0, 0, 3.47]], "born_charges_e": [{"site": "Ni", "mean": 2.43, "tensor": [[2.27, 0, 0], [0, 2.27, 0], [0, 0, 2.75]]}, {"site": "As", "mean": 4.45, "tensor": [[5.02, 0, 0], [0, 5.02, 0], [0, 0, 3.32]]}, {"site": "O", "mean": -1.89, "tensor": [[-1.77, 0, -0.48], [0, -2.33, 0], [-0.54, 0, -1.57]]}]}, "ground_state": {"method": "r²SCAN+U", "program": "dft", "energy_above_hull_meV_per_atom": 0, "magnetic_order": "antiferromagnetic"}, "notes_on_the_results": {"notes": ["The field's k-mesh was a little too coarse. So HSE06's response is corrected by half of the change that PBEsol+U shows from that mesh to a converged one, since HSE06's electronic permittivity changed by about that share in our tests. Uncorrected, the mean electronic permittivity is 3.80."]}, "run_times": {"this_property": ["HSE06 single point (18 atoms, 18 k-points, spin-polarised): 17 s on 16 vCPUs (AMD EPYC).", "HSE06 DFPT permittivity and Born charges with their ground state (18 atoms, 18 k-points, spin-polarised): 5.7 min on 16 vCPUs (AMD EPYC).", "PBEsol+U single point, 2 runs (18 atoms, spin-polarised): 10 s (75 k-points) and 26 s (320 k-points) on 4 vCPUs (AMD EPYC).", "PBEsol+U single point with band energies (18 atoms, 320 k-points, bands at 69 k-points, spin-polarised): 14 s on 16 vCPUs (AMD EPYC).", "PBEsol+U single point with band energies (18 atoms, 320 k-points, bands at 9 k-points, spin-polarised): 26 s on 4 vCPUs (AMD EPYC).", "PBEsol+U DFPT permittivity and Born charges with their ground state (18 atoms, 18 k-points, spin-polarised): 1.7 min on 4 vCPUs (AMD EPYC).", "PBEsol+U DFPT permittivity and Born charges with their ground state (18 atoms, 75 k-points, 144-point k-mesh for the field's response in a reduced basis, spin-polarised): 1.7 min on 16 vCPUs (AMD EPYC).", "Together these used 2.3 vCPU-hours."]}}